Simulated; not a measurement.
{"formula": "SnSO4", "space_group": "Pnma", "property": "surface energy and band edges", "of": {"face": "(1 0 0)", "termination": "O (out of SO), with S (out of SO) at 1.34 Å and 2 O at 1.54 Å beneath it as cut"}, "method": {"name": "r²SCAN+rVV10 on a slab, with HSE06 for the band edges that are marked so", "program": "dft", "known_error": "In our tests on ten faces, ionisation energies were on average 0.4 eV off in HSE06 and 0.8 in r²SCAN, and up to 1.1 and 1.7 too low (MgO), and seven faces' affinities 0.3 and 0.4 eV off on average, and up to 0.9 and 1.2; the surface energy is untested."}, "notes": ["The band edges are the crystal's own, and leave out the face's states in the gap.", "Layers, chains or molecules can stay where the learned potential left them, with forces under the limit, so the outer atoms' moves are unsure.", "The cut isn't flat, but goes round some atoms.", "The cut breaks only long contacts, 5.3 Sn–O (2.88 Å) per nm², for the two new faces together.", "The slab is bare and stoichiometric. A learned potential (PET-OMat) chose its cut and starting positions, from which r²SCAN+rVV10 relaxed it, with its middle held. A reconstruction may have been missed.", "The values leave out spin–orbit coupling.", "The remaining notes are on the crystal's structure and ground state.", "The gap in r²SCAN+rVV10 is typically 20 to 30% too narrow, by our tests."], "values": {"surface_energy_J_per_m2": 0.43, "ionisation_energy_eV": 8.26, "electron_affinity_eV": 3.8, "ionisation_energy_hse06_eV": 8.75, "electron_affinity_hse06_eV": 3.48, "gap_at_face_eV": 4.17, "empty_surface_states_below_conduction_bottom_eV": 0.29, "tensile_surface_stress_averaged_over_directions_N_per_m": -0.3, "outer_atoms_move_out_from_slab_middle_A": {"O": -0.18}}, "structure": {"cell": {"a": 8.75, "b": 5.339, "c": 7.093}, "sites": [["Sn", "4c", 0.2153, 0.25, 0.2167], ["S", "4c", 0.0775, 0.25, 0.6767], ["O", "4c", 0.2014, 0.25, 0.5317], ["O", "4c", 0.4244, 0.25, 0.9036], ["O", "8d", 0.1002, 0.0229, 0.7963]], "relaxed_in": "r²SCAN+rVV10", "starting_structure": "a calculated one from the Materials Project", "slab": {"atoms": 72, "thickness_A": 26.3, "surface_cell": {"a": 5.34, "b": 7.09, "gamma": 90.0}}}, "ground_state": {"method": "r²SCAN+rVV10", "program": "dft", "energy_above_hull_meV_per_atom": 54, "magnetic_order": "none"}, "notes_on_the_results": {"notes": ["The remaining notes are on the crystal's structure and ground state.", "The crystal's relaxation began in space group P2_1/c with 24 atoms in the primitive cell, and ended within 0.03 Å of the higher symmetry of space group Pnma."]}, "run_times": {"this_property": ["The learned potential PET-OMat, first guess at the structure, which DFT may not use (24 atoms): 8 s on 4 vCPUs (Intel Xeon).", "The learned potential PET-OMat, screening and relaxations of candidate slabs, 4 runs: from 2.9 min (at most 128 atoms, 1 face) to 13 min (at most 128 atoms, 12 faces) on 16 vCPUs (AMD EPYC), summing to 27 min.", "r²SCAN+rVV10 relaxation in a fixed cell, 8 runs (cell with vacuum): from 25 s (48 atoms, 6 k-points, 6 steps) to 63 s (72 atoms, 6 k-points, 11 steps) on 16 vCPUs (AMD EPYC), summing to 5.0 min.", "r²SCAN+rVV10 single point, 13 runs: from 8 s (24 atoms, 48 k-points) to 33 s (72 atoms, 12 k-points, cell with vacuum) on 16 vCPUs (AMD EPYC), summing to 4.3 min.", "r²SCAN+rVV10 single point, 2 runs (24 atoms): 14 s (36 k-points) and 17 s (40 k-points) on 4 vCPUs (AMD EPYC).", "r²SCAN+rVV10 single point with band energies, 4 runs (72 atoms, cell with vacuum): from 52 s (12 k-points, bands at 29 k-points) to 67 s (12 k-points, bands at 22 k-points) on 16 vCPUs (AMD EPYC), summing to 4.0 min.", "r²SCAN+rVV10 single point with band energies (24 atoms, 24 k-points, bands at 1 k-point): 12 s on 4 vCPUs (AMD EPYC).", "HSE06 single point with band energies (24 atoms, 24 k-points, bands at 2 k-points): 33 s on 16 vCPUs (AMD EPYC).", "HSE06 single point, 4 runs (48 atoms, 6 k-points, cell with vacuum): 52 to 90 s each on 16 vCPUs (AMD EPYC), summing to 4.9 min.", "Together these used 12 vCPU-hours.", "These runs were for 4 cuts of its faces together."]}}